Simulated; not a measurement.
{"formula": "Sc2RhGe2", "space_group": "P4/mbm", "property": "orbital make-up of the electronic states", "method": {"name": "r²SCAN, with Löwdin's projections of the states", "program": "our DFT code", "known_error": "In our tests on 61 crystals, our DFT code and VASP agreed within 0.05 eV on a centre and 1 point on a share nine times in ten, but another choice of orbitals often changes a share by 10 to 60% of itself, and typically moves a centre by 0.1 eV, or by 0.3 for an early metal's d and 0.7 for a metal's p."}, "notes": ["Our DFT code projects the states on free atoms' orbitals, made orthogonal by Löwdin's method, and our own script averages over energy, so counts and shares are approximate.", "A shell's centre is the mean energy of the middle 80% of its filled states, over all its element's atoms, and its marks are the means around their 10% and 90% points. Its count includes its share of the bonds, so a formally empty shell has one too.", "Energies are from the Fermi level, and states are counted down to −12 eV, or −17 for Sc 3d, Ge 4s and Ge 4p. A shell may have gaps between its marks, so its centre is a mean and needn't be a level. Weight in a distant band can pull a mark far out, and the centre too.", "Densities of states are of both spins, and are converged to about 5%, except beside narrow peaks and in dips. Those at the Fermi level are averaged over about 0.1 eV, so beside a steep edge they take in its tail.", "The rest of the states lies in shells that aren't named, such as most elements' outer s, or in no orbital, as between the atoms. Most metals' empty p shells aren't projected on, so their neighbours' counts and shares take in part of that weight.", "The d shell of Sc is wide enough to take in part of the neighbours' states, so its weight in the filled states and at the Fermi level can be too high."], "structure": {"cell": {"a": 6.484, "c": 4.135}, "sites": [["Sc", "4g", 0.1712, 0.6712, 0], ["Rh", "2b", 0, 0, 0.5], ["Ge", "4h", 0.3623, 0.8623, 0.5]], "relaxed_in": "r²SCAN", "starting_structure": "a calculated one from the Open Quantum Materials Database"}, "values": {"filled_shells": {"Sc 3d": {"electrons_per_atom": 1.9, "centre_eV": -2.06, "lower_mark_eV": -6.3, "upper_mark_eV": -0.2}, "Rh 4d": {"electrons_per_atom": 8.4, "centre_eV": -2.68, "lower_mark_eV": -4.5, "upper_mark_eV": -1.3}, "Ge 4s": {"electrons_per_atom": 1.3, "centre_eV": -9.32, "lower_mark_eV": -11.1, "upper_mark_eV": -5.7}, "Ge 4p": {"electrons_per_atom": 3.1, "centre_eV": -3.32, "lower_mark_eV": -6.2, "upper_mark_eV": -1.3}}, "states_at_the_fermi_level_per_eV_per_atom": 0.52, "mean_states_per_eV_per_atom_in_ranges_from_the_fermi_level": {"−1.5 to 0 eV": 0.48, "−0.3 to 0 eV": 0.53, "0 to 0.3 eV": 0.52, "0 to 1.5 eV": 0.5}, "shares_at_the_fermi_level_percent": {"Sc 3d": 62, "Rh 4d": 15, "Ge 4p": 10, "Ge 4s": 1, "the rest": 12}, "states_at_the_fermi_level_per_eV_per_atom_of_its_element": {"Sc 3d": 0.8, "Rh 4d": 0.38, "Ge 4s": 0.019, "Ge 4p": 0.13}}, "ground_state": {"method": "r²SCAN", "program": "our DFT code", "energy_above_hull_meV_per_atom": 11, "magnetic_order": "none"}, "notes_on_the_results": {"notes": ["Within 1.5 eV of the Fermi level the density of states, per eV and atom and averaged over about 0.1 eV, is highest (0.88) at −1.40 eV. Within 1.5 eV of the Fermi level it is lowest (0.25) at +1.15 eV."]}, "run_times": {"this_property": ["Our DFT code, r²SCAN single point with density of states (10 atoms, 324 k-points, 1,600-point k-mesh for the density of states): 16 s on 16 vCPUs (AMD EPYC)."]}}